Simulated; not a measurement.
{"formula": "Ca2ZnAsN", "space_group": "P2_1/m", "property": "surface energy and band edges", "of": {"face": "(0 0 1)", "termination": "Ca, with As at 0.53 Å beneath it as cut"}, "method": {"name": "r²SCAN on a slab, with HSE06 for the band edges that are marked so", "program": "dft", "known_error": "In our tests on ten faces, ionisation energies were on average 0.4 eV off in HSE06 and 0.8 in r²SCAN, and up to 1.1 and 1.7 too low (MgO), and seven faces' affinities 0.3 and 0.4 eV off on average, and up to 0.9 and 1.2; the surface energy is untested."}, "notes": ["The band edges are the crystal's own, and leave out the face's states in the gap.", "The cut breaks 15.6 Ca–As (3.13 Å) bonds per nm², for the two new faces together.", "The slab is bare and stoichiometric. A learned potential (PET-OMat) chose its cut and starting positions, from which r²SCAN relaxed it, with its middle held. A reconstruction may have been missed."], "structure": {"cell": {"a": 6.676, "b": 3.842, "c": 7.996, "beta": 107.52}, "sites": [["Ca", "2e", 0.1767, 0.25, 0.3725], ["Ca", "2e", 0.191, 0.25, 0.9661], ["Zn", "2e", 0.5339, 0.25, 0.7497], ["As", "2e", 0.6931, 0.25, 0.3034], ["N", "2e", 0.8327, 0.25, 0.8286]], "relaxed_in": "r²SCAN", "starting_structure": "a calculated one from the Alexandria database", "slab": {"atoms": 30, "thickness_A": 22.9, "surface_cell": {"a": 3.84, "b": 6.68, "gamma": 90.0}}}, "values": {"surface_energy_J_per_m2": 0.75, "ionisation_energy_eV": 2.43, "electron_affinity_eV": 1.41, "ionisation_energy_hse06_eV": 2.62, "electron_affinity_hse06_eV": 1.17, "gap_at_face_eV": 0.7, "filled_surface_states_above_valence_top_eV": 0.13, "empty_surface_states_below_conduction_bottom_eV": 0.19, "tensile_surface_stress_averaged_over_directions_N_per_m": 0.1, "outer_atoms_move_out_from_slab_middle_A": {"Ca": -0.16}}, "ground_state": {"method": "r²SCAN", "program": "dft", "energy_above_hull_meV_per_atom": 0, "magnetic_order": "none"}, "notes_on_the_results": {"notes": ["The remaining notes are on the crystal's structure and ground state.", "At its size, the gap in r²SCAN is typically 20 to 40% too narrow, by our tests, and can be under half the real one."]}, "run_times": {"this_property": ["The learned potential PET-OMat, first guess at the structure, which DFT may not use (10 atoms): 7 s on 4 vCPUs (AMD EPYC).", "The learned potential PET-OMat, screening and relaxations of candidate slabs, 3 runs (at most 128 atoms): from 28 s (1 face) to 3.0 min (14 faces) on 16 vCPUs (Intel Xeon), summing to 4.1 min.", "r²SCAN relaxation in a fixed cell, 2 runs (20 atoms, 15 k-points, cell with vacuum, 5 steps): 21 to 40 s each on 4 vCPUs.", "r²SCAN relaxation in a fixed cell, 4 runs (cell with vacuum): from 23 s (30 atoms, 18 k-points, 4 steps) to 37 s (30 atoms, 24 k-points, 3 steps) on 16 vCPUs (Intel Xeon), summing to 2.2 min.", "r²SCAN single point, 8 runs: from 16 s (20 atoms, 15 k-points, cell with vacuum) to 42 s (20 atoms, 40 k-points, cell with vacuum) on 4 vCPUs, summing to 3.5 min.", "r²SCAN single point, 4 runs (cell with vacuum): from 24 s (30 atoms, 32 k-points) to 44 s (40 atoms, 32 k-points) on 16 vCPUs (Intel Xeon), summing to 2.3 min.", "r²SCAN single point with band energies, 3 runs (bands at 26 k-points, cell with vacuum): from 55 s (30 atoms, 32 k-points) to 94 s (40 atoms, 32 k-points) on 16 vCPUs (Intel Xeon), summing to 3.8 min.", "r²SCAN single point with band energies, 2 runs (10 atoms, bands at 1 k-point): 13 s (48 k-points) and 15 s (72 k-points) on 4 vCPUs (Intel Xeon).", "HSE06 single point with band energies (10 atoms, 72 k-points, bands at 3 k-points): 36 s on 16 vCPUs (Intel Xeon).", "HSE06 single point, 3 runs (cell with vacuum): from 48 s (20 atoms, 15 k-points) to 94 s (30 atoms, 10 k-points) on 16 vCPUs (Intel Xeon), summing to 3.5 min.", "Together these used 4.7 vCPU-hours.", "These runs were for 3 cuts of its faces together."]}}